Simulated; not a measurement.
{"formula": "CoSn", "space_group": "P6/mmm", "property": "dilute substitutional solute", "of": {"solute": "P"}, "method": {"name": "r²SCAN supercell, relaxed in a fixed cell and corrected for its strain", "program": "dft", "known_error": "In pure non-magnetic metals, plain r²SCAN missed 22 measured heats of solution by 0.13 eV on average and up to 0.5, 32 changes of volume by 0.6 Å³ and up to 3.8, with transition metals' the worst, and 18 bindings with a vacancy by 0.07 eV and up to 0.2, and all three heats at saturation were 0.3 to 0.7 eV too high; no compound was checked; no magnet was checked in this functional."}, "notes": ["One atom of P took the place of one of Sn or Co in an antiferromagnetic supercell of 48 atoms that repeats every 10.0 Å, and the atoms were relaxed in the fixed cell. Each of four unlike sites was calculated.", "An element's sites are numbered in the order in which the structure lists them.", "The values leave out spin–orbit coupling.", "The remaining notes are on the crystal's structure and ground state.", "r²SCAN puts the magnetic metals Cr, Fe and Co too low in energy beside many of their compounds, so one that has been made can seem unstable, most of all where that element is among its competing phases. r²SCAN puts grey tin, the reference for Sn, about 0.1 eV per atom too far below white tin, the metal (against the real difference in Mehl et al., arXiv:2010.07168). So a metal's formation energy can be about 0.1 eV too high for each Sn atom, as our fit to measured intermetallics also finds, with a wide scatter. That changes its energy above the hull only where elemental Sn is a competing phase.", "r²SCAN can give a metal moments that are too large, or that the real one lacks, and can choose the wrong order."], "caution": "Some of these results are doubtful; see the notes after them.", "values": {"replaces": "Sn", "site": ["Sn", "2d", "1/3", "2/3", 0.5], "heat_of_solution_from_its_element_eV": 0.12, "chemical_potential_of_the_replaced_atom_for_that_heat_from_its_element_eV": 0.0, "heat_of_solution_at_saturation_eV": 1.49, "change_of_volume_Å3_per_solute_atom": -10.7}, "structure": {"cell": {"a": 5.256, "c": 4.291}, "sites": [["Co", "3f", 0.5, 0, 0], ["Sn", "1a", 0, 0, 0], ["Sn", "2d", "1/3", "2/3", 0.5]], "relaxed_in": "r²SCAN", "starting_structure": "a calculated one from the Materials Project"}, "ground_state": {"method": "r²SCAN", "program": "dft", "energy_above_hull_meV_per_atom": 52, "magnetic_order": "antiferromagnetic"}, "notes_on_the_results": {"notes": ["Its heat of solution on Sn2 is 0.12 eV, counted from black P (space group Cmce; measured enthalpies usually start from red P or else from white P, which lies higher). By these energies the host lies above a mixture of other phases, and so can't grow in equilibrium. The conditions that those would set stand in for its growth, with a chemical potential, counted from the element at 0 K, of 0.00 eV for Sn. The heat would be 0.32 eV on Sn1, 1.51 eV on Co and 1.96 eV on Co. At saturation the heat on Sn2 is 1.49 eV, with chemical potentials, counted from the elements at 0 K, of −1.37 eV for P and 0.00 eV for Sn, in equilibrium with elemental Co, elemental Sn and solid Co₂P (structure by analogy). That heat depends on how stable solid Co₂P really is, for which only a predicted structure was used. The higher the heat at saturation, the less dissolves. The host lies 52 meV per atom above its competing phases of other formulas, and is taken as level with them for the chemical potentials, which is a convention: setting them by the host and some of those phases could move a heat by many times that much.", "With the P on Sn2, relaxing moves the nearest atoms: 6 Co by 0.20 Å inwards; 3 Sn by 0.05 Å outwards. The P ends 0.02 Å off the site, and as nearest neighbours has 6 Co at 2.43 Å and 3 Sn at 3.06 to 3.12 Å. By the cell's stress and the host's bulk modulus, each atom of P would shrink the crystal by 10.7 Å³, or 63% of a mean atom's volume. For the fixed cell's strain, 0.03 eV has been taken off its energy there. For a large misfit, larger cells changed the heats by up to 0.2 eV in our three tests, and may change them by more. The P has next to no moment.", "On Sn1 the P would change the volume by −6.5 Å³, has a moment of 0.17 μB, and has 6 Co at 2.22 to 2.62 Å. On Co it would change the volume by +8.0 Å³, has next to no moment, and has 4 Co at 2.21 to 2.83 Å and 6 Sn at 2.62 to 2.92 Å.", "With the P on Co, a check fails. It changes the moments of atoms over 5.0 Å away by up to 0.4 μB, so the supercell has left the crystal's magnetic state. That bears only on a much dearer site's figure.", "No site between the atoms was calculated. Each cell was relaxed again after the P had been pushed 0.3 Å off its place, so that no symmetry could hold it. That lowered the cell's energy by 0.19 eV for the lone P on Co and 0.19 eV for the lone P on Co, and the results above are for those forms. A lower form may still have been missed. Zero-point motion and the entropy of vibrations are left out.", "The remaining notes are on the crystal's structure and ground state.", "A non-collinear magnetic order, of which none was calculated, is likely to be lower.", "In its magnetic order, a distortion strains the crystal by up to 1.7% and shifts atoms by up to 0.02 Å, which is averaged out in the structure that is given."]}, "run_times": {"this_property": ["Choice of a supercell: 4 s on 16 vCPUs (Intel Xeon).", "r²SCAN single point (12 atoms, 864 k-points, spin-polarised): 44 s on 16 vCPUs (AMD EPYC).", "r²SCAN single point, 8 runs (spin-polarised): from 31 s (12 atoms, 864 k-points) to 16 min (48 atoms, 6×6×6 k-mesh) on 16 vCPUs (AMD EPYC), summing to 51 min.", "r²SCAN relaxation in a fixed cell, 14 runs (48 atoms, 3×3×3 k-mesh, spin-polarised): from 61 s (4 steps) to 5.6 min (6 steps) on 16 vCPUs (AMD EPYC), summing to 43 min.", "Together these used 25 vCPU-hours.", "Its runs, timed or not, include those on the perfect crystal, but not any shared ones behind its elements' energies and its competing phases."]}}